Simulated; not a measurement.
{"formula": "Co3(PO4)2", "space_group": "P2_1/c", "property": "magnetic ground state among collinear orders", "method": {"name": "r²SCAN+U (U = 2.3 eV on Co)", "program": "dft", "known_error": "On oxides and halides with a U in our tests, it told rightly whether a magnet has a net moment or is an antiferromagnet in 158 of 184, missed measured ordered moments by 0.3 μB on average, and gave an order to 10 of 11 that really have none."}, "notes": ["The moments are spins alone, and a site's is that within a sphere whose radius is about 0.4 of its atom's shortest bond.", "A label such as Co1 counts that element's sites, in the structure's order.", "In our tests on oxides, the gap in r²SCAN with a U missed measured ones by 0.5 eV on average, and was about as often too wide as too narrow."], "caution": "Some of these results are doubtful; see the notes after them.", "values": {"magnetic_order": "antiferromagnetic", "kind_of_order_is_decided_in_this_method": true, "net_moment_μB_per_formula_unit": 0.0, "site_moments_μB": {"Co1": [2.64, -2.64], "Co2": [2.55, -2.55], "O2": [0.06, -0.06], "O3": [0.04, -0.04], "O4": [0.05, -0.05]}, "list_of_orders": [{"order": "the ground state's order (spins opposed in none of the Co2–Co2 pairs at 3.03 Å, none of the Co1–Co2 pairs at 3.17 Å, all at 3.65 Å and none at 4.49 Å)", "energy_meV_per_magnetic_atom": -5.7}, {"order": "spins opposed in none of the Co2–Co2 pairs at 3.03 Å, none of the Co1–Co2 pairs at 3.17 Å, all at 3.65 Å and all at 4.49 Å", "energy_meV_per_magnetic_atom": -4.9}, {"order": "spins opposed in none of the Co2–Co2 pairs at 3.03 Å, none of the Co1–Co2 pairs at 3.17 Å, none at 3.65 Å and all at 4.49 Å", "energy_meV_per_magnetic_atom": -2.8}, {"order": "spins opposed in all of the Co2–Co2 pairs at 3.03 Å, half of the Co1–Co2 pairs at 3.17 Å, half at 3.65 Å and half at 4.49 Å", "energy_meV_per_magnetic_atom": -1.1}, {"order": "parallel spins", "energy_meV_per_magnetic_atom": 0}]}, "structure": {"cell": {"a": 5.071, "b": 8.379, "c": 8.824, "beta": 120.94}, "sites": [["Co", "2a", 0, 0, 0], ["Co", "4e", 0.0224, 0.1393, 0.6153], ["P", "4e", 0.3393, 0.695, 0.3021], ["O", "4e", 0.1903, 0.6371, 0.7432], ["O", "4e", 0.1893, 0.58, 0.1427], ["O", "4e", 0.2697, 0.6428, 0.4444], ["O", "4e", 0.3132, 0.197, 0.125]], "relaxed_in": "r²SCAN+U (U = 2.3 eV on Co)", "starting_structure": "a measured one from the Crystallography Open Database"}, "ground_state": {"method": "r²SCAN+U", "program": "dft", "energy_above_hull_meV_per_atom": 0}, "notes_on_the_results": {"notes": ["By their coarse meshes of k-points, the list's energies can be several meV off.", "Spins are parallel out to 3.17 Å, and opposed in all of the Co1–Co2 pairs at 3.65 Å and in none at 4.49 Å.", "This is the lowest state found from 19 collinear starts. The list's distances and energies, per Co, are from rougher runs with fewer k-points, on the structure relaxed from parallel spins. With the full k-points, and relaxed only where that promised a gain, this state lies 5.7 meV per Co below parallel spins. Relaxing this order promised next to no gain, so its structure is the one to which the parallel start relaxed. The list leaves out further states, from −2.7 up.", "The electrons with a U may settle in several states, and this is the lowest that a search found in this cell. A run that starts from free atoms' orbitals, with high parallel spins, ends instead in another insulating state. Before DFT's relaxation, which may have begun from a structure that a learned potential had relaxed, that lies 11 meV per atom above the lowest state that a search of the orbitals finds."]}}